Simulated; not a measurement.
{"formula": "CaZrGeO5", "space_group": "P-1", "property": "barrier to an ion's migration", "of": {"ion": "Ca", "charge": 2, "mechanism": "vacancy", "path": "the easiest"}, "method": {"name": "r²SCAN in a supercell, on paths from nudged elastic bands in the learned potential PET-MAD", "program": "The DFT code, with UPET 0.3.1 and ASE 3.30 for the paths", "known_error": "For doubly charged ions in crystals without moments we have compared only four barriers with measurements, which plain r²SCAN missed by 0.1 to 0.3 eV, three of them too low."}, "notes": ["The barrier is the least energy, above the lowest form of one isolated vacancy, at which the hops that were found join into an endless path. The energy to make the vacancy, its binding to other defects, and zero-point motion are left out.", "The supercell has 64 atoms and repeats every 8.4 Å, with the crystal's lattice held. The vacancy is made by removing Ca²⁺, against a uniform background charge, so no polaron goes with it.", "The potential's own figures come from structures that the learned potential PET-MAD relaxed and DFT didn't. The potential was trained on r²SCAN, and has no notion of charge.", "The search follows a limited number of forms and hops, and can miss a lower path.", "Fixed settings of the search for hops, unless a run says otherwise: BFGS relaxes the defect's forms to 0.015 eV/Å or for 150 steps, whichever comes first. Each hop is first relaxed halfway along, in up to 5 of the roomiest ways past the atoms in between. Only hops that may bear on a barrier, and a few more, get a band, by one of those ways. Another way gets one only if its middle lies below that band's top, so a lower way can be missed. A band starts with 5 to 9 images between its ends, and has springs of 1 eV/Å² and the improved tangent. FIRE moves it to 0.3 eV/Å or for 25 steps, and then, with its top image climbing and looser limits for the others, to 0.04 eV/Å or for 80 steps. A band that passes a resting place is split there. A top image that hasn't settled is then moved on its own, by BFGS. A hop is given up if its ends relax to other places, if over 0.12 eV/Å is left on its top image, or if an atom jumps over 2.2 Å between images. In a larger cell BFGS relaxes each form and saddle to 0.01 eV/Å or for 110 steps, with a saddle kept from moving along its unstable mode, or along its band if none is found. It counts as lost there if its fastest atom's distance to one of its 4 nearest neighbours changes by over 0.3 Å. Any band still running 120 minutes into the search is stopped, and so is any relaxation at 180 minutes.", "Fixed settings of the denser bands in PET-MAD: up to 12 hops that still have no saddle, and may decide the easiest path or the barrier that was asked for, get such bands from two starts, and keep the lower. Those have 7 to 35 images between their ends, whatever number the run has set, and springs of 5 eV/Å². FIRE moves them whole for up to 250 steps, and only then do their top images climb, by BFGS. They are given up 220 minutes into the search, and in this potential the search's other two limits on time are 180 minutes longer than usual.", "Fixed settings of DFT's correction of a hop: it takes up to 10 quasi-Newton steps, which start from the potential's force constants and move no atom over 0.2 Å. They end once the next is predicted to change the energy by under 0.02 eV, or 0.06 after the last that is allowed, and that change is added. A saddle whose first forces reach 0.15 eV/Å (rms) is also tested by a step off it, if any step is left.", "The remaining notes are on the crystal's structure and ground state.", "The gap in r²SCAN is typically 20 to 30% too narrow, by our tests."], "caution": "Some of these results are doubtful; see the notes after them.", "values": {"barrier_eV": 2.18, "path_crosses_the_crystal": "along a", "hops_calculated_in_DFT": [{"between": "two Ca sites", "length_Å": 3.98, "saddle_above_the_lowest_form_eV": 1.76}, {"between": "two Ca sites", "length_Å": 4.22, "saddle_above_the_lowest_form_eV": 2.18}, {"between": "two Ca sites", "length_Å": 4.58, "saddle_above_the_lowest_form_eV": 2.33}], "neighbours_of_the_moving_ion": {"at_the_limiting_saddle": "4 O at 2.15 to 2.46 Å, 1 more O at 2.64 Å and 2 Ge at 2.68 to 3.12 Å", "nearest_other_atom_there": "Zr at 3.29 Å", "nearest_O_there_had_they_not_moved": "1.55 to 2.82 Å", "nearest_O_when_it_is_on_its_lattice_site": "6 at 2.27 to 2.61 Å"}, "by_the_learned_potential_alone": {"barrier_without_size_correction_eV": 1.97, "energies_along_the_limiting_hop_without_size_correction_eV": [0.0, 0.22, 0.79, 1.54, 1.97, 1.66, 0.79, 0.2, 0.0], "limiting_hop_bows_by_Å": 0.5}}, "structure": {"cell": {"a": 5.579, "b": 5.79, "c": 7.469, "alpha": 104.42, "beta": 101.78, "gamma": 107.29}, "sites": [["Ca", "2i", 0.3462, 0.6811, 0.2052], ["Zr", "1a", 0, 0, 0], ["Zr", "1b", 0, 0, 0.5], ["Ge", "2i", 0.3148, 0.6747, 0.7508], ["O", "2i", 0.0734, 0.6627, 0.8728], ["O", "2i", 0.1028, 0.9303, 0.2509], ["O", "2i", 0.2829, 0.3748, 0.6045], ["O", "2i", 0.3112, 0.891, 0.6251], ["O", "2i", 0.3975, 0.2459, 0.0567]], "relaxed_in": "r²SCAN", "starting_structure": "a calculated one from the Materials Project"}, "ground_state": {"method": "r²SCAN", "program": "dft", "energy_above_hull_meV_per_atom": 10, "magnetic_order": "none"}, "notes_on_the_results": {"notes": ["The barrier isn't corrected for the strain between the defect and its periodic copies, which is often worth 0.1 eV. The potential's correction, from a cell of 320 atoms (16.1 Å), wasn't applied, since its energies shift there against each other by up to 1.14 eV, which is more than strain would explain, so the cell's size may matter more than usual. With the larger cell's energies, the potential's own barrier would go from 1.97 to 2.07 eV. No elastic band was run there, and its forms and saddles were only relaxed again, so one of them may have turned into another. By a sum over point charges, the charge's interaction with its copies makes the barrier too high by about 1.0 eV divided by the static permittivity, which wasn't calculated.", "On the potential's vacancy and saddle, r²SCAN found forces of 0.21 eV/Å (rms). Relaxing them in r²SCAN moved atoms by up to 0.11 Å. That took 2 steps for the vacancy and 1 step for the saddle.", "Of 7 candidate hops, the potential has a finished band for 6. The search dropped 1 of the 7 beforehand, for lying over about 5 eV halfway or for sliding to another resting place. With no correction for the cell's size, it has the limiting hop's top at 1.97 eV. The lowest hops that this calculation left to the potential are one of 5.51 Å, with its top at 2.90 eV; one of 5.58 Å along a, at 3.40 eV; one of 5.79 Å along b, at 3.70 eV by a path that bows 2.9 Å.", "By the potential alone, on structures that it relaxed and with its size corrections, joining hops into one network in the (0 1 −1) plane takes 0.40 eV more than its own easiest path.", "Joining hops into one network in all three directions takes 2.94 eV, by a calculation that rests partly on structures which only the potential relaxed. The search tries no hop longer than 5.9 Å, and the 2.94 eV hop is nearly that long, so it may have missed a lower path.", "In the supercell the potential has 1.65 eV for the saddle that limits its own easiest path, and on the same structures, with no atom moved, a second potential, PET-OMat, has 1.77 eV."]}, "run_times": {"this_property": ["The learned potential PET-MAD, relaxations and nudged elastic bands for a vacancy's hops, then single points of the smaller cell in PET-OMat (63 atoms, at least 6 paths, minima and saddles relaxed again with 319 atoms): 13 min on 16 vCPUs (AMD EPYC).", "The learned potential PET-MAD, finite-difference Hessian to precondition DFT's steps, 4 runs (63 atoms): 71 to 81 s each on 4 vCPUs (AMD EPYC), summing to 5.0 min.", "r²SCAN single point, 11 runs (63 atoms, 1 k-point, charged cell): 13 to 17 s each on 4 vCPUs (AMD EPYC), summing to 2.9 min.", "Together these used 4.1 vCPU-hours."]}}